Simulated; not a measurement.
{"molecule": "RhI(CO)3", "what": "How tricarbonyliodorhodium ionises, takes up an electron and breaks into ions, in the gas", "formula": "C3IO3Rh", "ligands": {"CO": "carbonyl"}, "about": "Each species is calculated as one molecule in vacuum, in its lowest form found. Molecules are chosen to fill series, and some have never been made.", "series": ["The ions of MI(CO)3, in the gas", "The ions of Rh(CO)3X, in the gas", "The ions of RhI(CO)ₙ, in the gas", "Ions by the loss of I from MI(CO)3, in the gas", "Ions by the loss of X from Rh(CO)3X, in the gas", "Ions by the loss of I from RhI(CO)ₙ, in the gas", "Ions by the loss of CO from MI(CO)3, in the gas", "Ions by the loss of CO from Rh(CO)3X, in the gas", "Ions by the loss of CO from RhI(CO)ₙ, in the gas"], "method": {"program": "PySCF 2.15.1, with density fitting. Our own code converges most of its orbitals, by direct minimisation, moves the atoms, and does some of its sums in a faster order.", "structures": "Relaxed in ωB97X-D3(BJ) and def2-TZVP (def2-SVP on C and H past 12 atoms), with core potentials beyond Kr, and with diffuse s and p functions for an anion. Differences of its forces gave the harmonic vibrations. Hirshfeld's charges and spins rest on spherical, spin-restricted Hartree–Fock atoms in their ground configurations, with fractional fillings.", "search": "A neutral's shapes, conformers and spins were searched with the learned potential OrbMol-v2, and then with DFT. Each ion was relaxed in its likely spins, first in def2-SVP, from the neutral's structure, from forms that the potential proposed and, with up to 8 atoms, from stretched and bent ones. It's the lowest form that any start reached, even if its bonds changed. Other isomers weren't searched for, and may lie lower.", "energies": "Differences of single points on those structures, with all electrons and scalar relativity (X2C), in x2c-TZVPPall with diffuse s, p and d functions (on H, x2c-TZVPall with a diffuse s). Each electronic state is the lowest found in ωB97X-D3(BJ), and the other methods start from it. Open shells are unrestricted, and so is a singlet where that was found to lower it. The main method is ωB97M-V, whose VV10 term is added after convergence, and B2GP-PLYP is a double hybrid. Each species has the spin that is lowest in ωB97M-V, unless all three other functionals put another lower. PBE0, and r²SCAN more so, tend to spread a hole or an extra electron too widely, which makes such ions too stable. An anion counts only if it holds its electron, in ωB97M-V and at its own structure, since the energy of one that doesn't depends on the basis.", "CCSD(T)": "On BHandHLYP's determinant of the same state, in x2c-QZVPPall with diffuse s to f functions (on H, x2c-TZVPPall with diffuse s and p). The empty orbitals are cut to the natural ones with fillings over about 10⁻⁴, and MP2 adds the rest. The valence is correlated, with the outer core of groups 1 to 12 and the filled d shell of groups 13 and 14. It isn't extrapolated to a complete basis.", "shared_terms": "Every method's value includes the same spin–orbit shift, from two-component X2C with Boettger's screening, in a split-valence basis, with 30% exact and 70% non-collinear Slater exchange, whose spin part is scaled where a transition metal's spin would otherwise change. In tests that scaling itself lowered a state by up to 0.14 eV (2% of an ionisation energy), and which states had it isn't recorded. The shift can also miss much of a degenerate level's lowering, which matters most in small radicals of heavy metals. Adiabatic values and thresholds are for 0 K, with the same unscaled zero-point energies. Vertical ones have none. An affinity is positive where the anion lies below the neutral.", "neutrals_whose_search_was_refined_in_PBE0-D3(BJ)_in_dft": ["Rh(CO)3", "CO"]}, "checks_against_measurements": ["On 24 measured vertical ionisation energies of transition metals' compounds (d⁰ and d¹⁰ halides and oxides, metallocenes and two carbonyls), ωB97M-V is off by a mean of 0.22 eV (2.3%), which passes the limit of 5% that was set beforehand, as do its trends. It had no case like this one, so this counts as unchecked.", "On 23 measured adiabatic ionisation energies of transition metals' compounds (small oxides, carbonyls, Cp compounds and three monofluorides), ωB97M-V is off by a mean of 0.22 eV (2.9%), which passes the limit of 5% that was set beforehand, as do its trends. It had no case like this one, so this counts as unchecked.", "On 36 measured adiabatic electron affinities of transition metals' compounds (mostly oxides and carbonyls, with only two halides), ωB97M-V is off by a mean of 0.20 eV (9.8%), which passes the limit of 12% that was set beforehand, as do its trends. It had no case like this one, so this counts as unchecked.", "On 14 measured vertical detachment energies (two thirds of them of metal halides' closed-shell anions), ωB97M-V is off by a mean of 0.13 eV (2.7%), but that is too few to judge. It gave no value for 1 more. Its mean signed error is -2.0%, and its largest is 0.22 eV. Its differences between related molecules are 17% off, and 5 of the 5 that are clearly not zero have the right sign. The other methods' mean errors are PBE0-D3(BJ) 11.1% on 14, r²SCAN-D4 15.0% on 14, B2GP-PLYP-D3(BJ) 5.4% on 14, CCSD(T) 1.2% on 14.", "On 16 measured thresholds of dissociative ionisation (of halomethanes, three hydrides and three carbonyls), ωB97M-V is off by a mean of 0.25 eV (2.1%), which passes the limit of 3% that was set beforehand, as do its trends. It had no case like this one, so this counts as unchecked.", "Vertical affinities and the other thresholds have no check of their own."], "check_of_the_search": "120 of these molecules, of up to 25 atoms, were drawn at random and calculated again from other starts, with twice the search. Of 63 main-group ones, 59 kept their ionisation energies and adiabatic affinity within 0.05 eV (about 0.5% of an ionisation energy), and in 1 a value changed by over 0.2 eV or only one search found the ion. Of 57 with a transition metal, 54 kept their ionisation energies and adiabatic affinity within 0.05 eV (about 0.5% of an ionisation energy), and in none a value changed by over 0.2 eV or only one search found the ion.", "check_in_a_second_code": "Psi4 1.11 repeated ωB97M-V's single points for 56 small molecules drawn at random, from its own first guess and with no search for the electronic state. Of 99 adiabatic ionisation energies and affinities, 88 agree within 0.02 eV (about 0.2% of an ionisation energy, or 1% of an affinity), and 9 differ by over 0.1 eV. In 8 of those Psi4's total energies are the higher, as they would be if it stopped in a higher state. The median difference is 0.3 meV. ", "doubts": ["ωB97X-D3(BJ)'s bonds from iodine to heavy atoms are often 1 to 2% shorter than PBE0-D3(BJ)'s, and probably too short and stiff. We estimate that this lowers every method's vertical affinity and detachment energy by about 0.05 eV for each iodine, and by up to 0.3 eV (10 to 17%) in SnI4.", "Some of these results are doubtful; see the notes after them."], "ionisation": {"vertical_ionisation_energy": {"eV": {"ωB97M-V": 8.58, "PBE0-D3(BJ)": 8.62, "r²SCAN-D4": 8.63, "B2GP-PLYP-D3(BJ)": 8.67, "CCSD(T)": 8.61}, "agreement": "They agree on its sign, and span 0.09 eV (1% of ωB97M-V's).", "of_which_eV": {"spin–orbit": -0.26}}, "adiabatic_ionisation_energy": {"eV": {"ωB97M-V": 8.58, "PBE0-D3(BJ)": 8.6, "r²SCAN-D4": 8.62, "B2GP-PLYP-D3(BJ)": 8.91, "CCSD(T)": 8.64}, "agreement": "They agree on its sign, and span 0.33 eV (4% of ωB97M-V's).", "of_which_eV": {"zero-point": 0.0, "spin–orbit": -0.12}}, "the_ion's_relaxation_from_the_neutral's_structure_in_ωB97M-V_eV": -0.14, "the_orbital_that_is_emptied_in_ωB97M-V": {"percent_on": {"I 5p": 83, "Rh 4d": 10}, "rms_radius_Å": 1.9, "without_that_electron_it_is_a": "doublet"}}, "attachment": {"vertical_electron_affinity": {"eV": {"ωB97M-V": 1.13, "PBE0-D3(BJ)": 1.32, "r²SCAN-D4": 1.4, "B2GP-PLYP-D3(BJ)": 1.14, "CCSD(T)": 1.09}, "agreement": "They agree on its sign, and span 0.31 eV (27% of ωB97M-V's).", "of_which_eV": {"spin–orbit": -0.01}}, "adiabatic_electron_affinity": {"eV": {"ωB97M-V": 1.63, "PBE0-D3(BJ)": 1.8, "r²SCAN-D4": 2.0, "B2GP-PLYP-D3(BJ)": 1.86, "CCSD(T)": 1.68}, "agreement": "They agree on its sign, and span 0.37 eV (23% of ωB97M-V's).", "of_which_eV": {"zero-point": 0.06, "spin–orbit": 0.0}}, "anion's_vertical_detachment_energy": {"eV": {"ωB97M-V": 2.53, "PBE0-D3(BJ)": 2.61, "r²SCAN-D4": 2.66, "B2GP-PLYP-D3(BJ)": 2.67, "CCSD(T)": 2.5}, "agreement": "They agree on its sign, and span 0.17 eV (7% of ωB97M-V's).", "of_which_eV": {"spin–orbit": -0.03}}, "the_ion's_relaxation_from_the_neutral's_structure_in_ωB97M-V_eV": -0.44, "the_extra_electron's_orbital_in_the_relaxed_anion_in_ωB97M-V": {"percent_on": {"C 2p": 28, "Rh 4d": 28, "I 5p": 12, "O 2p": 12, "C 2s": 12, "beyond the free atoms' filled and partly filled shells": 7}, "rms_radius_Å": 2.2, "without_that_electron_it_is_a": "singlet"}}, "breaking": {"a_threshold_is": "The least energy that an electron has to bring, for two parts at rest in their lowest forms. An ion can appear later than that, since no barrier or rate of breaking is calculated, and attachment happens only at the molecule's resonances, which aren't calculated either. A negative threshold means that the step gives out energy. To break a bond into neutrals or an ion pair, an electron usually has to excite the molecule first, which can take several eV more than the energy given. Only the breaks that are listed were calculated, and another, such as one within a ligand or the loss of H2 or HX, may need less.", "breaks": [{"parts": [{"species": "Rh(CO)3", "name": "tricarbonylrhodium", "spins": {"Rh(CO)3": "doublet", "Rh(CO)3⁺": "singlet", "Rh(CO)3⁻": "singlet"}, "in_ωB97M-V_eV": {"adiabatic ionisation energy": 7.27, "adiabatic electron affinity": 2.15}}, {"species": "I", "name": "iodine atom", "spins": {"I": "doublet", "I⁺": "triplet", "I⁻": "singlet"}, "in_ωB97M-V_eV": {"adiabatic ionisation energy": 10.32, "adiabatic electron affinity": 2.92}}], "thresholds": [{"bond dissociation energy at 0 K": "RhI(CO)3 → Rh(CO)3 + I", "eV": {"ωB97M-V": 2.67, "PBE0-D3(BJ)": 2.73, "r²SCAN-D4": 2.7, "B2GP-PLYP-D3(BJ)": 2.75, "CCSD(T)": 2.76}, "agreement": "They agree on its sign, and span 0.09 eV (3% of ωB97M-V's).", "of_which_eV": {"zero-point": -0.07, "spin–orbit": -0.28}}, {"dissociative ionisation": "e⁻ + RhI(CO)3 → Rh(CO)3⁺ + I + 2 e⁻", "eV": {"ωB97M-V": 9.94, "PBE0-D3(BJ)": 10.24, "r²SCAN-D4": 10.42, "B2GP-PLYP-D3(BJ)": 10.37, "CCSD(T)": 10.16}, "agreement": "They agree on its sign, and span 0.48 eV (5% of ωB97M-V's).", "of_which_eV": {"zero-point": -0.03, "spin–orbit": -0.28}, "dissociation_energy_of_RhI(CO)3⁺_into_these_in_ωB97M-V_eV": 1.36}, {"dissociative ionisation": "e⁻ + RhI(CO)3 → Rh(CO)3 + I⁺ + 2 e⁻", "eV": {"ωB97M-V": 13.0, "PBE0-D3(BJ)": 13.09, "r²SCAN-D4": 13.08, "B2GP-PLYP-D3(BJ)": 13.02, "CCSD(T)": 13.01}, "agreement": "They agree on its sign, and span 0.09 eV (1% of ωB97M-V's).", "of_which_eV": {"zero-point": -0.07, "spin–orbit": -0.49}, "dissociation_energy_of_RhI(CO)3⁺_into_these_in_ωB97M-V_eV": 4.41}, {"dissociative attachment": "e⁻ + RhI(CO)3 → Rh(CO)3⁻ + I", "eV": {"ωB97M-V": 0.52, "PBE0-D3(BJ)": 0.41, "r²SCAN-D4": 0.18, "B2GP-PLYP-D3(BJ)": 0.05, "CCSD(T)": 0.37}, "agreement": "They leave its sign open, as one is within 0.05 eV of zero, and span 0.47 eV (90% of ωB97M-V's).", "of_which_eV": {"zero-point": -0.09, "spin–orbit": -0.28}, "dissociation_energy_of_RhI(CO)3⁻_into_these_in_ωB97M-V_eV": 2.15}, {"dissociative attachment": "e⁻ + RhI(CO)3 → Rh(CO)3 + I⁻", "eV": {"ωB97M-V": -0.25, "PBE0-D3(BJ)": -0.24, "r²SCAN-D4": -0.3, "B2GP-PLYP-D3(BJ)": -0.16, "CCSD(T)": -0.18}, "agreement": "They agree on its sign, and span 0.14 eV (56% of ωB97M-V's).", "of_which_eV": {"zero-point": -0.07, "spin–orbit": 0.03}, "dissociation_energy_of_RhI(CO)3⁻_into_these_in_ωB97M-V_eV": 1.38}, {"ion pair": "e⁻ + RhI(CO)3 → Rh(CO)3⁺ + I⁻ + e⁻", "eV": {"ωB97M-V": 7.02, "PBE0-D3(BJ)": 7.27, "r²SCAN-D4": 7.42, "B2GP-PLYP-D3(BJ)": 7.45, "CCSD(T)": 7.22}, "agreement": "They agree on its sign, and span 0.43 eV (6% of ωB97M-V's).", "of_which_eV": {"zero-point": -0.03, "spin–orbit": 0.03}}]}, {"parts": [{"species": "RhI(CO)2", "name": "dicarbonyliodorhodium", "spins": {"RhI(CO)2": "singlet", "RhI(CO)2⁺": "doublet", "RhI(CO)2⁻": "doublet"}, "in_ωB97M-V_eV": {"adiabatic ionisation energy": 8.74, "adiabatic electron affinity": 2.36}}, {"species": "CO", "name": "carbon monoxide", "spins": {"CO": "singlet", "CO⁺": "doublet"}, "in_ωB97M-V_eV": {"adiabatic ionisation energy": 14.21}, "notes": ["No form of CO⁻ was found that holds its electron and lies less than 1 eV above CO, in ωB97X-D3(BJ) and without zero-point energy."]}], "thresholds": [{"bond dissociation energy at 0 K": "RhI(CO)3 → RhI(CO)2 + CO", "eV": {"ωB97M-V": 1.4, "PBE0-D3(BJ)": 1.52, "r²SCAN-D4": 1.54, "B2GP-PLYP-D3(BJ)": 1.53, "CCSD(T)": 1.42}, "agreement": "They agree on its sign, and span 0.14 eV (10% of ωB97M-V's).", "of_which_eV": {"zero-point": -0.09, "spin–orbit": 0.0}}, {"dissociative ionisation": "e⁻ + RhI(CO)3 → RhI(CO)2⁺ + CO + 2 e⁻", "eV": {"ωB97M-V": 10.13, "PBE0-D3(BJ)": 10.28, "r²SCAN-D4": 10.3, "B2GP-PLYP-D3(BJ)": 10.56, "CCSD(T)": 10.23}, "agreement": "They agree on its sign, and span 0.43 eV (4% of ωB97M-V's).", "of_which_eV": {"zero-point": -0.1, "spin–orbit": -0.09}, "dissociation_energy_of_RhI(CO)3⁺_into_these_in_ωB97M-V_eV": 1.55}, {"dissociative ionisation": "e⁻ + RhI(CO)3 → RhI(CO)2 + CO⁺ + 2 e⁻", "eV": {"ωB97M-V": 15.61, "PBE0-D3(BJ)": 15.5, "r²SCAN-D4": 15.37, "B2GP-PLYP-D3(BJ)": 15.55, "CCSD(T)": 15.42}, "agreement": "They agree on its sign, and span 0.24 eV (2% of ωB97M-V's).", "of_which_eV": {"zero-point": -0.08, "spin–orbit": 0.0}, "dissociation_energy_of_RhI(CO)3⁺_into_these_in_ωB97M-V_eV": 7.03}, {"dissociative attachment": "e⁻ + RhI(CO)3 → RhI(CO)2⁻ + CO", "eV": {"ωB97M-V": -0.96, "PBE0-D3(BJ)": -0.88, "r²SCAN-D4": -0.95, "B2GP-PLYP-D3(BJ)": -1.02, "CCSD(T)": -1.01}, "agreement": "They agree on its sign, and span 0.14 eV (15% of ωB97M-V's).", "of_which_eV": {"zero-point": -0.14, "spin–orbit": 0.01}, "dissociation_energy_of_RhI(CO)3⁻_into_these_in_ωB97M-V_eV": 0.67}, {"ion pair": "e⁻ + RhI(CO)3 → RhI(CO)2⁻ + CO⁺ + e⁻", "eV": {"ωB97M-V": 13.25, "PBE0-D3(BJ)": 13.1, "r²SCAN-D4": 12.88, "B2GP-PLYP-D3(BJ)": 13.0, "CCSD(T)": 12.99}, "agreement": "They agree on its sign, and span 0.37 eV (3% of ωB97M-V's).", "of_which_eV": {"zero-point": -0.13, "spin–orbit": 0.01}}]}], "notes": ["In ωB97M-V the lowest dissociative ionisation here is e⁻ + RhI(CO)3 → Rh(CO)3⁺ + I + 2 e⁻, at 9.94 eV. Another is lower in r²SCAN-D4.", "In ωB97M-V the lowest dissociative attachment here is e⁻ + RhI(CO)3 → RhI(CO)2⁻ + CO, at -0.96 eV. It's the lowest in the other methods too."]}, "structures": [{"species": "RhI(CO)3", "spin": "singlet", "spins_relaxed": ["singlet", "triplet"], "starts_relaxed": {"by the learned potential": 22, "by DFT": 11}, "in_ωB97X-D3(BJ)": {"parts": [{"part": "Rh", "count": 1, "Hirshfeld_charge_e": 0.16}, {"part": "I", "count": 1, "distances_Å": {"Rh–I": 2.6}, "Hirshfeld_charge_e": -0.24}, {"part": "CO", "count": 2, "distances_Å": {"Rh–C": 1.941}, "Hirshfeld_charge_e": 0.05}, {"part": "CO", "count": 1, "distances_Å": {"Rh–C": 1.879}, "Hirshfeld_charge_e": -0.01}], "angles_degrees": {"C–Rh–C": [94, 172], "C–Rh–I": [86, 180]}, "zero_point_energy_eV": 0.7, "harmonic_wavenumbers_cm⁻¹": "45 75 79 92 94 214 344 352 405 429 446 452 490 568 569 2170 2201 2265", "atoms_Å": "Rh 0.000 0.000 0.000; I -0.916 -0.926 -2.250; C -1.586 -0.774 0.809; O -2.513 -1.232 1.257; C 1.491 0.678 -1.042; O 2.346 1.061 -1.668; C 0.660 0.671 1.626; O 1.057 1.077 2.608"}}, {"species": "RhI(CO)3⁺", "spin": "doublet", "⟨S²⟩_in_ωB97M-V": 0.76, "spins_relaxed": ["doublet", "quartet"], "starts_relaxed": {"by the learned potential": 22, "by DFT": 8}, "in_ωB97X-D3(BJ)": {"parts": [{"part": "Rh", "count": 1, "Hirshfeld_charge_e": 0.34, "Hirshfeld_spin": 0.49}, {"part": "I", "count": 1, "distances_Å": {"Rh–I": 2.519}, "Hirshfeld_charge_e": 0.17, "Hirshfeld_spin": 0.49}, {"part": "CO", "count": 2, "distances_Å": {"Rh–C": 1.977}, "Hirshfeld_charge_e": 0.16, "Hirshfeld_spin": 0.0}, {"part": "CO", "count": 1, "distances_Å": {"Rh–C": 1.972}, "Hirshfeld_charge_e": 0.17, "Hirshfeld_spin": 0.03}], "angles_degrees": {"C–Rh–C": [93, 173], "C–Rh–I": [87, 154]}, "zero_point_energy_eV": 0.697, "harmonic_wavenumbers_cm⁻¹": "55 84 86 92 94 238 320 335 348 374 397 401 496 506 536 2280 2282 2317", "atoms_Å": "Rh 0.000 0.000 0.000; I -0.557 -1.497 -1.948; C -1.549 -0.814 0.919; O -2.426 -1.293 1.422; C 1.516 0.655 -1.088; O 2.369 1.006 -1.721; C 0.899 0.441 1.698; O 1.441 0.623 2.661"}}, {"species": "RhI(CO)3⁻", "spin": "doublet", "⟨S²⟩_in_ωB97M-V": 0.76, "starts_relaxed": {"by the learned potential": 17, "by DFT": 7}, "in_ωB97X-D3(BJ)": {"parts": [{"part": "Rh", "count": 1, "Hirshfeld_charge_e": 0.06, "Hirshfeld_spin": 0.44}, {"part": "I", "count": 1, "distances_Å": {"Rh–I": 2.729}, "Hirshfeld_charge_e": -0.49, "Hirshfeld_spin": 0.1}, {"part": "CO", "count": 2, "distances_Å": {"Rh–C": 1.922}, "Hirshfeld_charge_e": -0.18, "Hirshfeld_spin": 0.13}, {"part": "CO", "count": 1, "distances_Å": {"Rh–C": 1.876}, "Hirshfeld_charge_e": -0.21, "Hirshfeld_spin": 0.19}], "angles_degrees": {"C–Rh–C": [96, 143], "C–Rh–I": [94, 146]}, "zero_point_energy_eV": 0.642, "harmonic_wavenumbers_cm⁻¹": "30 50 55 65 74 162 282 352 367 399 421 460 468 502 535 2005 2031 2098", "atoms_Å": "Rh 0.000 0.000 0.000; I -1.331 -0.166 -2.377; C -1.068 -1.358 0.843; O -1.708 -2.136 1.390; C 1.706 0.332 -0.819; O 2.734 0.567 -1.271; C 0.307 1.017 1.546; O 0.605 1.511 2.543"}}], "notes_on_the_results": {"doubts": ["The spin–orbit shift, which is only rough for a transition metal's ions, is 0.49 eV for e⁻ + RhI(CO)3 → Rh(CO)3 + I⁺ + 2 e⁻.", "In B2GP-PLYP-D3(BJ) the adiabatic ionisation energy is above the vertical one, by up to 0.10 eV in electronic energy, which a method's own lowest structures and states couldn't give. These are single points on ωB97X-D3(BJ)'s, so at least one of the two values is poor there."]}, "run_times": ["search over shapes, conformers and spins, with the learned potential OrbMol-v2, 2 runs (6 to 8 atoms): 25 to 26 s each on 4 vCPUs (AMD EPYC).", "ωB97X-D3(BJ) relaxations of a neutral species, with its vibrations, and its single points in four functionals and with spin–orbit coupling, and its ions at that structure, its Hartree–Fock orbitals and its dipole in small fields, in PySCF, 3 runs (6 to 8 atoms): 674 to 1,893 s each on 8 vCPUs (AMD EPYC).", "CCSD(T) in a quadruple-zeta basis, in PySCF, 12 runs (7 to 8 atoms): 339 to 9,536 s each on 32 vCPUs (AMD EPYC, Intel Xeon).", "search over the ions' shapes, conformers and spins, with the learned potential OrbMol-v2, 3 runs (6 to 8 atoms): 23 to 46 s each on 4 vCPUs (AMD EPYC, Intel Xeon).", "ωB97X-D3(BJ) relaxations of a cation, with its vibrations, and its single points in four functionals and with spin–orbit coupling, in PySCF, 3 runs (6 to 8 atoms): 638 to 2,131 s each on 8 vCPUs (AMD EPYC, Intel Xeon).", "ωB97X-D3(BJ) relaxations of an anion, with its vibrations, and its single points in four functionals and with spin–orbit coupling, in PySCF, 3 runs (6 to 8 atoms): 781 to 2,496 s each on 8 vCPUs (AMD EPYC, Intel Xeon).", "ωB97X-D3(BJ) relaxations of a neutral species, with its vibrations, and its single points in four functionals and with spin–orbit coupling, and its ions at that structure, its Hartree–Fock orbitals and its dipole in small fields, in PySCF, 2 runs (1 to 2 atoms): 21 to 43 s each on 4 vCPUs (AMD EPYC).", "CCSD(T) in a quadruple-zeta basis, in PySCF, 5 runs (1 to 2 atoms): 7 to 45 s each on 4 vCPUs (AMD EPYC).", "ωB97X-D3(BJ) relaxations of a cation, with its vibrations, and its single points in four functionals and with spin–orbit coupling, in PySCF, 2 runs (1 to 2 atoms): 26 to 61 s each on 4 vCPUs (AMD EPYC).", "ωB97X-D3(BJ) relaxations of an anion, with its vibrations, and its single points in four functionals and with spin–orbit coupling, in PySCF (1 atoms): 39 s on 4 vCPUs (AMD EPYC).", "CCSD(T) in a quadruple-zeta basis, in PySCF, 6 runs (6 atoms): 415 to 2,696 s each on 16 vCPUs (AMD EPYC, Intel Xeon).", "ωB97X-D3(BJ) relaxations of an anion, in PySCF (2 atoms): 14 s on 4 vCPUs (AMD EPYC).", "a repeat of a neutral's Hartree–Fock orbitals, in PySCF (8 atoms): 28 s on 16 vCPUs (AMD EPYC)."]}